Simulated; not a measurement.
{"material": "amorphous SiO₂/largely crystalline HfO₂ with an oxide layer of Dy, at 10.9×10¹⁴ cations/cm²", "family": "thinner and thicker dipole layers between amorphous silica and largely crystalline hafnia", "design": {"dopant": "Dy", "codopant": null, "share": 50, "cations": 12}, "added_cations_1e14_per_cm2": {"Dy": 10.88}, "method": "Learned potentials made this structure. NEP89 quenched the two films, and PET-MAD relaxed them, and then, with every mass set to 25 u, melted the middle of the stack at 5000 K, held it at 3200 K for 4.5 ps, cooled it to 1400 K in 9 ps and then to 100 K, and relaxed it. r²SCAN in our DFT code at 500 eV (PAW, Γ point, dipole correction) then relaxed it for up to 12 steps, towards 0.12 eV/Å. Atoms tagged 0 stayed where the potentials put them, and those tagged 2 moved as one body. The undoped stacks' and crystalline oxides' values were calculated beforehand in our DFT code, with the same PAW files. A threshold shift is the vacuum step of a blank, which is the same stack with a layer of HfO₂, less this stack's. The learned potential is poor for open 4f shells, so it melted Y in place of Dy, and only the DFT relaxation tells the two apart. There Dy is trivalent, with its 4f electrons held in the core, so their levels are left out of the gap. The blank's layer has as many cations as this one. What HSE06 adds to the blank is taken from a blank with eight. No cell was tested for whether bonds still join the silica to the hafnia.", "check_against_measurements": "At this dose the method failed its check. With La, Al and Y, mean shifts from the blank were 0.37 V off, where predicting no shift gives 0.29, though the three came out in the measured order. From the stack with no layer, which wasn't the check's zero, they were 0.20 V off. The measured values were interpolated or scaled from other doses, and the other elements and quantities are unchecked at this one. Measured with Dy alone, in other stacks: about −0.25 V from a 1 nm cap, of which an unknown share reached the interface (Van Elshocht et al., Journal of Vacuum Science and Technology B 27, 209, 2009).", "limits": "There is no silicon channel, gate metal or fixed charge, and the layer was put at the interface by hand. The potentials have no explicit long-range electrostatics. PET-MAD's energies favour large dipoles more than r²SCAN's do, so it probably exaggerates differences between layers. The slab's free faces can set its gap. The melt's height is fixed by an assumed volume for each oxide, which the added thickness mostly repeats.", "note": "This is one small glass. Its step scatters from glass to glass by 0.6 to 1.2 V, depending on the layer, so only the mean of many is a prediction. A state's shares are as our DFT code divides it among the atoms, and another division would give other shares.", "caution": "Some of these results are doubtful; see the notes after them.", "zero_of_the_shifts": "The blank only adds HfO₂ to HfO₂, which should shift nothing, yet its vacuum step lies 0.41 ± 0.05 V from that of the stack with no layer, for an unknown cause. So the zero of these shifts is unsure by about that much, and those from the blank were mostly more negative than the measured ones.", "threshold_shift_of_all_cells_V": {"mean": -0.648, "standard_error": 0.07, "cells": 127, "mean_from_the_stack_with_no_layer": -0.243}, "r2SCAN": {"vacuum_step_hafnia_less_silica_eV": -2.215, "slab_gap_eV": 3.637, "highest_filled_state_shares": {"O": 0.94, "Si": 0.05, "Hf": 0.0, "Dy": 0.01}, "lowest_empty_state_shares": {"O": 0.4, "Si": 0.0, "Hf": 0.59, "Dy": 0.0}, "threshold_shift_V": 0.437, "largest_force_left_eV_per_angstrom": 0.067, "dopants": {"Dy": {"effective_coordination_number": 5.34, "oxygen_bond_angstrom": 2.25, "share_of_its_oxygens_on_Si": 0.43, "share_of_its_oxygens_on_Hf": 0.63}}, "Si_O_Si_bridges": 38, "oxygens_on_one_Si": 20, "O_O_bonds": 0}, "structure_from_the_learned_potentials": {"cell_angstrom": [10.5, 10.5, 30.0], "elements": "O O O Si O O Si Si O O O O O O Si O O Si Si O O O Si O O Si Si Si Si O O O Si Si O O O O O O O O O Si O Si O O O O O O Si Si Si O Si O Si O Si O O Si O Si Si O O O O O O O Hf O O O Hf O O O Hf O O O O Hf Hf Hf O Hf Hf Hf O Hf Hf O Hf O Hf Hf O O O Hf Hf O O O O O Hf O O O Hf O O O Hf Hf O Hf O Hf Hf O O O O O O O O O Hf O O O O O O O O Dy O O O Dy Dy O Dy Dy O Dy O Dy O O O O O Dy Dy O Dy O O Dy Dy O O O", "tags": "001010111011001110000110000011110101011110001100110011000111111100001100212122211211121222112121112111212212211112122212222121111112221122221212111111111111111111111111111111", "positions_angstrom": [[1.993, 1.491, 8.69], [4.124, 2.274, 7.293], [5.471, 0.485, 11.164], [9.264, 4.665, 5.769], [1.523, 10.382, 11.749], [5.684, 2.677, 5.262], [4.063, 6.902, 11.22], [1.163, 1.701, 15.833], [8.303, 8.794, 9.686], [8.797, 4.752, 7.323], [2.721, 5.913, 11.382], [0.859, 5.749, 9.497], [2.145, 7.383, 7.753], [10.11, 0.345, 8.445], [5.131, 4.43, 9.92], [6.912, 8.472, 11.893], [3.829, 3.691, 9.278], [0.971, 0.713, 7.682], [4.201, 2.12, 5.687], [4.209, 0.537, 5.325], [8.827, 8.846, 5.778], [7.284, 2.342, 11.85], [8.713, 10.255, 9.011], [0.707, 1.694, 6.4], [6.186, 9.282, 5.758], [2.077, 8.446, 6.52], [9.853, 7.606, 6.088], [4.667, 9.713, 6.146], [6.264, 1.17, 12.355], [9.572, 9.457, 11.736], [0.245, 1.793, 17.236], [6.468, 4.393, 8.979], [0.854, 7.152, 8.718], [8.545, 2.221, 10.818], [7.365, 2.613, 7.392], [6.928, 0.194, 13.487], [4.688, 10.034, 7.734], [4.45, 7.0, 12.825], [3.003, 3.401, 12.986], [0.786, 8.317, 9.947], [9.241, 4.655, 16.846], [10.065, 7.369, 7.714], [2.804, 2.816, 5.114], [7.881, 3.848, 8.31], [3.943, 8.333, 10.558], [10.222, 6.652, 12.645], [1.689, 9.894, 7.125], [1.978, 3.761, 7.391], [9.814, 2.165, 11.724], [4.97, 4.428, 14.115], [3.549, 8.567, 5.845], [7.71, 10.076, 7.782], [6.073, 6.619, 16.706], [1.426, 5.008, 10.835], [2.926, 2.761, 8.26], [8.186, 3.61, 5.095], [1.425, 3.113, 6.006], [4.989, 6.03, 10.19], [0.668, 9.104, 11.408], [0.494, 5.293, 12.213], [8.381, 8.421, 11.29], [8.135, 0.836, 10.027], [0.818, 7.916, 12.629], [4.618, 3.406, 12.891], [9.304, 6.249, 5.352], [7.235, 2.443, 5.77], [7.643, 9.903, 6.171], [7.726, 0.898, 5.479], [8.692, 3.347, 9.625], [1.564, 3.464, 10.697], [0.268, 4.088, 5.435], [0.856, 7.983, 5.537], [8.37, 4.84, 24.852], [9.441, 8.434, 21.352], [1.826, 3.087, 24.476], [6.966, 8.192, 20.794], [8.368, 1.341, 24.848], [0.354, 10.088, 23.091], [9.741, 8.337, 23.377], [9.868, 8.478, 16.889], [9.626, 2.959, 19.198], [0.352, 3.089, 23.089], [8.076, 9.205, 17.391], [5.276, 1.269, 17.136], [9.522, 4.965, 21.177], [3.077, 10.095, 22.893], [9.483, 9.97, 19.084], [1.827, 10.088, 24.478], [1.827, 6.587, 24.472], [7.077, 6.588, 24.48], [4.773, 10.079, 15.08], [2.982, 3.063, 20.785], [4.493, 8.34, 23.374], [2.83, 10.09, 20.622], [3.121, 8.34, 24.844], [5.469, 8.354, 19.522], [8.461, 6.701, 20.811], [7.028, 5.257, 20.32], [7.073, 3.087, 24.477], [4.25, 1.26, 21.076], [8.174, 10.034, 20.773], [0.649, 8.435, 18.612], [0.678, 1.339, 24.904], [2.052, 8.572, 17.065], [3.121, 4.837, 24.842], [9.74, 1.338, 23.377], [0.175, 1.182, 19.342], [5.93, 8.342, 24.905], [5.603, 3.087, 23.086], [4.221, 8.449, 21.16], [6.744, 2.991, 18.897], [1.731, 4.469, 20.223], [5.548, 1.284, 19.302], [3.079, 6.59, 22.888], [3.092, 4.88, 16.098], [5.605, 6.59, 23.09], [4.488, 1.337, 23.377], [0.68, 4.841, 24.902], [5.733, 5.108, 17.302], [8.328, 10.088, 22.893], [7.076, 10.088, 24.476], [9.739, 4.838, 23.377], [8.371, 8.338, 24.85], [6.503, 0.694, 15.449], [0.68, 8.335, 24.903], [5.435, 4.719, 19.335], [2.892, 6.685, 16.854], [1.662, 8.405, 20.449], [1.608, 6.5, 18.458], [9.528, 1.146, 21.142], [4.307, 4.731, 21.163], [8.327, 6.588, 22.894], [0.355, 6.588, 23.083], [5.928, 4.838, 24.901], [1.615, 10.328, 18.837], [4.41, 6.585, 19.099], [4.492, 4.838, 23.372], [5.927, 1.338, 24.903], [3.074, 3.084, 22.889], [3.119, 1.34, 24.852], [7.058, 2.832, 15.552], [8.325, 3.092, 22.892], [1.697, 1.479, 20.67], [5.607, 10.089, 23.084], [2.745, 2.02, 16.258], [0.616, 8.576, 15.105], [9.691, 6.539, 14.154], [9.603, 6.97, 19.174], [9.034, 6.937, 11.575], [2.967, 5.52, 13.803], [10.494, 5.0, 18.857], [6.766, 7.522, 17.912], [8.461, 2.669, 17.287], [5.448, 9.52, 9.668], [6.916, 1.182, 20.8], [3.372, 10.43, 16.707], [4.198, 3.037, 19.11], [8.363, 4.916, 14.972], [7.142, 9.165, 15.652], [0.581, 2.505, 14.578], [4.226, 9.996, 19.05], [6.798, 9.95, 18.97], [4.702, 7.412, 16.317], [5.892, 8.474, 13.911], [1.265, 2.026, 12.37], [8.062, 0.614, 16.81], [2.739, 6.493, 20.646], [6.922, 6.46, 15.346], [1.352, 0.092, 15.423], [8.109, 3.128, 20.743], [4.626, 3.36, 16.139], [5.198, 1.963, 13.366], [2.033, 7.0, 15.068], [5.196, 3.822, 11.438]]}, "structure_after_r2SCAN": {"cell_angstrom": [10.5, 10.5, 30.0], "elements": "O O O Si O O Si Si O O O O O O Si O O Si Si O O O Si O O Si Si Si Si O O O Si Si O O O O O O O O O Si O Si O O O O O O Si Si Si O Si O Si O Si O O Si O Si Si O O O O O O O Hf O O O Hf O O O Hf O O O O Hf Hf Hf O Hf Hf Hf O Hf Hf O Hf O Hf Hf O O O Hf Hf O O O O O Hf O O O Hf O O O Hf Hf O Hf O Hf Hf O O O O O O O O O Hf O O O O O O O O Dy O O O Dy Dy O Dy Dy O Dy O Dy O O O O O Dy Dy O Dy O O Dy Dy O O O", "tags": "001010111011001110000110000011110101011110001100110011000111111100001100212122211211121222112121112111212212211112122212222121111112221122221212111111111111111111111111111111", "positions_angstrom": [[1.993, 1.491, 8.69], [4.124, 2.274, 7.293], [5.449, 0.573, 10.935], [9.264, 4.665, 5.769], [1.549, 10.27, 11.768], [5.684, 2.677, 5.262], [4.041, 6.897, 11.092], [1.331, 1.74, 15.499], [8.456, 8.72, 9.585], [8.797, 4.752, 7.323], [2.741, 5.854, 11.206], [0.809, 5.728, 9.439], [2.145, 7.383, 7.753], [10.11, 0.345, 8.445], [5.162, 4.476, 9.826], [6.911, 8.355, 11.639], [3.864, 3.72, 9.228], [0.971, 0.713, 7.682], [4.201, 2.12, 5.687], [4.209, 0.537, 5.325], [8.827, 8.846, 5.778], [7.351, 2.38, 11.717], [8.741, 10.214, 8.981], [0.707, 1.694, 6.4], [6.186, 9.282, 5.758], [2.077, 8.446, 6.52], [9.853, 7.606, 6.088], [4.667, 9.713, 6.146], [6.33, 1.173, 12.102], [9.586, 9.318, 11.752], [0.391, 1.837, 16.871], [6.513, 4.462, 8.928], [0.854, 7.152, 8.718], [8.627, 2.174, 10.734], [7.365, 2.613, 7.392], [7.034, 0.127, 13.124], [4.688, 10.034, 7.734], [4.418, 6.931, 12.692], [3.115, 3.31, 12.777], [0.802, 8.333, 9.878], [9.304, 4.691, 16.465], [10.065, 7.369, 7.714], [2.804, 2.816, 5.114], [7.881, 3.848, 8.31], [3.908, 8.357, 10.502], [10.274, 6.539, 12.48], [1.689, 9.894, 7.125], [1.978, 3.761, 7.391], [9.901, 2.07, 11.621], [5.027, 4.412, 13.947], [3.549, 8.567, 5.845], [7.71, 10.076, 7.782], [6.19, 6.69, 16.288], [1.455, 4.936, 10.692], [2.926, 2.761, 8.26], [8.186, 3.61, 5.095], [1.425, 3.113, 6.006], [5.0, 6.079, 10.059], [0.683, 9.032, 11.35], [0.558, 5.174, 12.096], [8.429, 8.307, 11.162], [8.168, 0.754, 10.041], [0.901, 7.771, 12.455], [4.721, 3.376, 12.735], [9.304, 6.249, 5.352], [7.235, 2.443, 5.77], [7.643, 9.903, 6.171], [7.726, 0.898, 5.479], [8.743, 3.308, 9.567], [1.607, 3.4, 10.502], [0.268, 4.088, 5.435], [0.856, 7.983, 5.537], [8.563, 4.903, 24.361], [9.627, 8.49, 20.859], [2.019, 3.15, 23.985], [7.133, 8.262, 20.337], [8.56, 1.404, 24.357], [0.547, 10.151, 22.6], [9.934, 8.4, 22.886], [10.036, 8.569, 16.463], [9.785, 3.015, 18.774], [0.545, 3.152, 22.598], [8.232, 9.244, 16.958], [5.432, 1.266, 16.746], [9.708, 5.049, 20.672], [3.27, 10.158, 22.402], [9.642, 10.057, 18.646], [2.019, 10.151, 23.987], [2.019, 6.65, 23.981], [7.27, 6.651, 23.989], [4.86, 10.1, 14.704], [3.159, 3.128, 20.292], [4.685, 8.403, 22.883], [2.996, 10.142, 20.168], [3.314, 8.403, 24.353], [5.628, 8.411, 19.068], [8.615, 6.767, 20.325], [7.188, 5.31, 19.88], [7.266, 3.15, 23.986], [4.445, 1.332, 20.6], [8.343, 10.094, 20.306], [0.786, 8.512, 18.194], [0.87, 1.402, 24.413], [2.205, 8.618, 16.681], [3.314, 4.9, 24.352], [9.933, 1.401, 22.886], [0.35, 1.252, 18.931], [6.122, 8.405, 24.414], [5.795, 3.15, 22.595], [4.395, 8.492, 20.7], [6.898, 3.047, 18.439], [1.9, 4.504, 19.734], [5.725, 1.331, 18.859], [3.272, 6.653, 22.397], [3.192, 4.879, 15.91], [5.798, 6.653, 22.599], [4.681, 1.4, 22.886], [0.872, 4.904, 24.411], [5.914, 5.174, 16.877], [8.521, 10.152, 22.402], [7.268, 10.151, 23.986], [9.931, 4.902, 22.886], [8.564, 8.401, 24.359], [6.614, 0.71, 15.045], [0.872, 8.398, 24.412], [5.606, 4.782, 18.885], [3.037, 6.716, 16.557], [1.83, 8.481, 20.032], [1.716, 6.588, 18.119], [9.704, 1.216, 20.701], [4.477, 4.791, 20.689], [8.52, 6.651, 22.403], [0.548, 6.651, 22.592], [6.121, 4.901, 24.41], [1.774, 10.389, 18.41], [4.524, 6.642, 18.627], [4.684, 4.901, 22.881], [6.119, 1.401, 24.412], [3.266, 3.147, 22.398], [3.312, 1.403, 24.361], [7.185, 2.86, 15.196], [8.517, 3.155, 22.402], [1.893, 1.538, 20.236], [5.8, 10.152, 22.593], [2.89, 2.05, 15.97], [0.797, 8.622, 14.72], [9.732, 6.48, 13.97], [9.697, 7.041, 18.67], [9.087, 6.817, 11.404], [2.973, 5.418, 13.598], [10.612, 5.061, 18.375], [6.908, 7.553, 17.499], [8.646, 2.662, 16.863], [5.485, 9.458, 9.594], [7.111, 1.251, 20.336], [3.512, 10.447, 16.333], [4.367, 3.11, 18.602], [8.318, 4.898, 14.621], [7.2, 9.175, 15.307], [0.752, 2.58, 14.28], [4.383, 10.03, 18.603], [6.955, 10.007, 18.528], [4.815, 7.477, 15.915], [5.898, 8.422, 13.648], [1.388, 1.945, 12.175], [8.245, 0.622, 16.332], [2.875, 6.542, 20.184], [6.983, 6.55, 14.899], [1.525, 0.15, 15.072], [8.265, 3.21, 20.268], [4.75, 3.354, 15.916], [5.336, 1.942, 13.213], [2.07, 6.928, 14.827], [5.316, 3.868, 11.328]]}, "notes_on_the_results": {"known_limit": "Where our DFT code holds a lanthanide's 4f shell in the core, it uses pslibrary's PAW files with an added f projector. That projector was set by agreement with VASP, so a repeat in VASP isn't wholly independent. "}, "run_times": ["melt and quench of 2 cells with the learned potential PET-MAD, 64 runs (174 atoms): 2,479 to 5,408 s each on 4 vCPUs (AMD EPYC, Intel Xeon).", "r²SCAN relaxation in our DFT code, 127 runs (174 atoms): 151 to 1,354 s each on 16 vCPUs (AMD EPYC, Intel Xeon).", "HSE06 single point in our DFT code, 4 runs (174 atoms): 646 to 1,273 s each on 16 vCPUs (AMD EPYC, Intel Xeon)."]}